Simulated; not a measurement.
{"title": "an adsorbed MoBr taking Br from the terrace, and leaving as MoBr₂, on Mo(110) with 4 Br on the cell's terrace", "sort": "a metal adatom's uptake of a ligand, and its desorption", "process": "chemical etching, by neutral molecules or atoms in a vacuum, with no ions, light or solvent", "equation": "*MoBr + *Br → MoBr₂(g)", "notation": "A star marks an atom or group that is bound to the metal, and (g) one molecule in the gas. The adatom is written with every ligand that touches it, whether or not that also touches the terrace.", "surface": "Mo(110), with one Mo adatom as *MoBr, and 4 further Br on the terrace in each cell (3.6 per nm²). A learned potential relaxed 240 arrangements, and DFT 3 of the lowest that have just those ligands on the adatom, a further Br near it and a whole terrace. The lowest that kept those ligands and the terrace in DFT is used, and another form may be lower.", "series": [{"series": "A metal's adatom takes a ligand from the terrace and desorbs (the element that it takes: Br; the atoms of that element that it already has: 1; its other ligands, which are O atoms: 0; the atoms of that element on the cell's terrace: 4)", "what_changes": "the metal and its face", "here": "Mo on Mo(110)"}, {"series": "A metal's adatom takes a ligand from the terrace and desorbs (the metal and its face: Mo on Mo(110); the atoms of that element that it already has: 1; its other ligands, which are O atoms: 0; the atoms of that element on the cell's terrace: 4)", "what_changes": "the element that it takes", "here": "Br"}, {"series": "A metal's adatom takes a ligand from the terrace and desorbs (the metal and its face: Mo on Mo(110); the element that it takes: Br; its other ligands, which are O atoms: 0; the atoms of that element on the cell's terrace: 4)", "what_changes": "the atoms of that element that it already has", "here": 1}, {"series": "A metal's adatom takes a ligand from the terrace and desorbs (the metal and its face: Mo on Mo(110); the element that it takes: Br; the atoms of that element that it already has: 1; its other ligands, which are O atoms: 0)", "what_changes": "the atoms of that element on the cell's terrace", "here": 4}], "method": {"slab": "The slab was cut from the bulk crystal, with 4 atomic layers. The lowest 2 are held at the bulk's places. For this record DFT relaxed all but the 32 held atoms of the slab's 70 (Mo₆₅Br₅), in a periodic cell of 10.89 by 10.89 Å at 109° (1.12 nm²) that is 22.5 Å high.", "dft": "Plane-wave PAW DFT, with a cutoff of 510 eV (around which the plane waves fade out), a 3×3 mesh of k-points centred on Γ, Gaussian smearing of 0.2 eV and a dipole correction. Each gas is one molecule in a box, at the same cutoff. Structures were converged on r²SCAN+rVV10's own forces, to 0.03 eV/Å unless a doubt says otherwise, by our optimiser, in which a learned potential only chooses the next point. Each energy is then a single point with a search for lower electronic states, magnetic ones included. The values in rev-vdW-DF2 and RPBE are such single points on r²SCAN+rVV10's structures, and not those methods' own minima or saddles. RPBE has no dispersion term, so can put a state that dispersion binds, as it does a large adsorbed molecule, far too high.", "search": "Paths were searched with the potential PET-MAD (PET-MAD-S 1.6, learned from r²SCAN without spin), with D3(BJ) added. From 6 choices of reacting atoms it relaxed 381 poses with the bonds half made, tried to climb from 14 of them to saddles, and drove the bonds from 40 other starts, and found 29 paths, repeats included. The choices were of these sorts: with Br pulled along the terrace; with Br pulled off the terrace. 2 of the lowest paths were then tried in DFT. The record gives the lowest, preferring those without side reactions. Each saddle has a negative curvature in DFT, and was followed down on both sides. A lower path, or another reaction altogether, may exist. Beside those counts, a second search from 49 new starts, with another learned potential, offered DFT two further paths. The path that is given came from it. Lastly, a learned potential tried 238 hops, turns and uptakes, in search of a lower route, with any minima that the terrace's symmetry or an exchange of like atoms relates taken as one. That gave none that DFT confirmed as clearly lower.", "zero_point_terms": "They are harmonic, from the vibrations of 8 atoms at and around the reacting bonds, with all the others held.", "warnings": "The optimiser's points go through the program's interface for dynamics, which can warn of a trajectory's energy whenever the search jumps to an unrelated structure. A real change of electronic state at a given structure shows against its single point, and is then listed as a doubt."}, "known_errors": ["This sort of step hasn't been checked against measurements. In a related check of 14 measured bonds of H, O, Cl and I atoms to metals, r²SCAN+rVV10 overbound by a mean 12% (28% in the four with a halogen), where RPBE erred by 5%.", "In 25 such steps whose site and path were searched again, from other seeds and harder, the barrier moved by a mean 0.09 eV (16%). It fell by 0.1 to 0.2 eV in four, and rose by 0.1 to 0.5 eV in six. ", "Energies are electronic ones, extrapolated to no smearing, with no zero-point, thermal or entropy terms and no spin–orbit coupling. They hold for this slab and coverage, and the slab's size wasn't varied for this case.", "The adatom stands for one that a step edge, an ion or earlier etching has supplied, and the cost of making it isn't included. Real metals often etch through a thicker reacted layer, or as dimers and trimers, which weren't calculated."], "doubts": ["The leaving molecule has an open shell, for which semilocal DFT without spin–orbit coupling is less sure. That bears only on the energies to the gas."], "reacting_bonds": {"mechanism_searched": "The adatom binds one more Br, which may also stay bound to the terrace. The path ends at the adsorbed MoBr₂, if that has a minimum, and the desorption is then given only as an energy.", "bonds_to_form": ["Mo65–Br67"], "bonds_free_to_break_or_stay": ["Mo50–Br67", "Mo51–Br67", "Mo62–Br67"]}, "outcome": "One saddle was found on the path. The step's largest rise is from the surface before the step to the products apart. At the path's end the new ligand is on 1 terrace atom.", "values": [{"quantity": "barrier", "definition": "The energy of the saddle less that of the surface before the step.", "eV": {"r²SCAN+rVV10": 0.3, "rev-vdW-DF2": 0.22, "RPBE": 0.1}, "agreement": "The slab's 2 methods with dispersion span 0.08 eV, or 27% of r²SCAN+rVV10's value.", "zero_point_term_to_add_eV": {"r²SCAN+rVV10": -0.01}}, {"quantity": "reverse barrier", "definition": "The energy of the saddle less that of the path's end.", "eV": {"r²SCAN+rVV10": 0.27, "rev-vdW-DF2": 0.26, "RPBE": 0.32}, "agreement": "The slab's 2 methods with dispersion span 0.01 eV, or 4% of r²SCAN+rVV10's value.", "zero_point_term_to_add_eV": {"r²SCAN+rVV10": -0.01}}, {"quantity": "largest rise", "definition": "Each method's own largest rise from one state to a later one, between the reactants and the products, among the states that it calculated. In r²SCAN+rVV10 it's from the surface before the step to the products apart.", "eV": {"r²SCAN+rVV10": 5.95, "rev-vdW-DF2": 6.28, "RPBE": 4.6}, "agreement": "The slab's 2 methods with dispersion span 0.33 eV, or 6% of r²SCAN+rVV10's value.", "zero_point_term_to_add_eV": {"r²SCAN+rVV10": -0.04}}, {"quantity": "reaction energy", "definition": "The energy of the products apart less that of the surface before the step. It's negative where the step releases energy. The surface after is the lowest of 3 relaxed forms.", "eV": {"r²SCAN+rVV10": 5.95, "rev-vdW-DF2": 6.23, "RPBE": 4.38}, "agreement": "The slab's 2 methods with dispersion agree on the sign, and span 0.28 eV, or 5% of r²SCAN+rVV10's value. RPBE, without dispersion, has the same sign as r²SCAN+rVV10.", "zero_point_term_to_add_eV": {"r²SCAN+rVV10": -0.04}}, {"quantity": "reaction energy before anything leaves", "definition": "The energy of the path's end less that of the surface before the step. The path's end may not be the adsorbed product's lowest form.", "eV": {"r²SCAN+rVV10": 0.04, "rev-vdW-DF2": -0.05, "RPBE": -0.22}, "agreement": "The slab's 2 methods with dispersion disagree on the sign, and span 0.09 eV. RPBE, without dispersion, has the opposite sign to r²SCAN+rVV10.", "zero_point_term_to_add_eV": {"r²SCAN+rVV10": 0.0}}, {"quantity": "desorption energy of what leaves", "definition": "The energy of the products apart less that of the path's end. It includes the surface's relaxation afterwards, and no barrier to it was searched for. The path's end may not be the adsorbed product's lowest form.", "eV": {"r²SCAN+rVV10": 5.92, "rev-vdW-DF2": 6.28, "RPBE": 4.6}, "agreement": "The slab's 2 methods with dispersion agree on the sign, and span 0.36 eV, or 6% of r²SCAN+rVV10's value. RPBE, without dispersion, has the same sign as r²SCAN+rVV10.", "zero_point_term_to_add_eV": {"r²SCAN+rVV10": -0.04}}], "rate_constants": {"about": "log₁₀ of rates in s⁻¹ over one saddle at one site, by harmonic transition-state theory. Each takes its method's energies, and r²SCAN+rVV10's quantum vibrations of the atoms that the zero-point terms cover, with those under 50 cm⁻¹ raised to that. The spread is that of the methods with dispersion. It isn't the whole error, since tunnelling, other paths, anharmonic motion and the other atoms' entropy are left out. None is given where a barrier is too low for the theory, or from a molecule that the method binds by under 3kT. They haven't been checked against measurements, and aren't rates of growth or etching.", "tables": [{"of": "From the surface before the step over the saddle. The products lie above this saddle, so the whole step can be far slower.", "rates": [{"celsius": 25, "log10_per_second": {"r²SCAN+rVV10": 7.5, "rev-vdW-DF2": 8.9, "RPBE": 10.9}, "spread_in_decades": 1.4}, {"celsius": 250, "log10_per_second": {"r²SCAN+rVV10": 9.7, "rev-vdW-DF2": 10.5, "RPBE": 11.6}, "spread_in_decades": 0.8}, {"celsius": 600, "log10_per_second": {"r²SCAN+rVV10": 10.8, "rev-vdW-DF2": 11.3, "RPBE": 12.0}, "spread_in_decades": 0.5}]}, {"of": "Backwards from the path's end over the saddle.", "rates": [{"celsius": 25, "log10_per_second": {"r²SCAN+rVV10": 8.2, "rev-vdW-DF2": 8.3, "RPBE": 7.4}, "spread_in_decades": 0.1}, {"celsius": 250, "log10_per_second": {"r²SCAN+rVV10": 10.2, "rev-vdW-DF2": 10.2, "RPBE": 9.7}, "spread_in_decades": 0.0}, {"celsius": 600, "log10_per_second": {"r²SCAN+rVV10": 11.2, "rev-vdW-DF2": 11.2, "RPBE": 10.9}, "spread_in_decades": 0.0}]}]}, "notes": ["In the surface after the step the other adsorbed Br atoms are in the lowest arrangement that was relaxed for this record, so the energies to the gas include their rearranging.", "A separate search found no form of the adsorbed product that lies more than 0.05 eV below the path's end in r²SCAN+rVV10."], "states": {"about": "All of these are r²SCAN+rVV10's, unless a key names another method. An atom's number is its place in the cell, and a bonded neighbour is any atom within about 1.3 times the sum of the covalent radii, which at a saddle can be a mere contact. Energies count from the surface before the step, with any arriving gas far away. An imaginary wavenumber is from DFT's curvature along a direction that the optimiser's model gave, so its size is a lower limit. Atoms' moments are Hirshfeld's. Where a molecule has no bound empty level, its LUMO is a state of its box. A d band's centre is taken from 10 eV below the Fermi level to 5 eV above. The dipole is the whole cell's, and is positive where its positive end is on top.", "in_order": [{"state": "the surface before the step", "is": "a minimum", "energy_eV": 0.0, "lengths_Å": {"Mo65–Br67": 4.17, "Mo50–Br67": 2.64, "Mo51–Br67": 2.66, "Mo62–Br67": 2.76}, "bonded_neighbours_Å": {"Mo50": "Br67 2.64, 11 Mo at 2.64 to 3.22", "Mo51": "10 Mo at 2.63 to 3.16, Br67 2.66", "Mo62": "10 Mo at 2.70 to 3.19, Br68 2.75, Br67 2.76", "Mo65": "Mo49 2.39, Mo54 2.42, Mo53 2.56, Mo50 3.03, Br66 2.90", "Br67": "Mo50 2.64, Mo51 2.66, Mo62 2.76"}, "bader_charges_e": {"Mo50": 0.22, "Mo51": 0.14, "Mo62": 0.19, "Mo65": 0.07, "Br67": -0.55}, "work_function_eV": 4.18, "d_band_centres_from_the_fermi_level_eV": {"Mo50": -0.43, "Mo51": -0.5, "Mo62": -0.53, "Mo65": -0.06}, "dipole_e_Å": 0.38}, {"state": "the path's start", "is": "a minimum", "energy_eV": 0.0, "lengths_Å": {"Mo65–Br67": 4.17, "Mo50–Br67": 2.64, "Mo51–Br67": 2.66, "Mo62–Br67": 2.76}}, {"state": "the saddle", "is": "a saddle", "energy_eV": 0.3, "lengths_Å": {"Mo65–Br67": 3.18, "Mo50–Br67": 2.62, "Mo51–Br67": 2.79, "Mo62–Br67": 3.56}, "angles_deg": {"Mo50–Br67–Mo65": 58, "Mo51–Br67–Mo65": 110, "Mo62–Br67–Mo65": 97}, "imaginary_wavenumber_per_cm": 78, "bonded_neighbours_Å": {"Mo50": "Br67 2.62, 11 Mo at 2.64 to 3.20", "Mo51": "10 Mo at 2.64 to 3.18, Br67 2.79", "Mo62": "10 Mo at 2.64 to 3.16, Br68 2.68", "Mo65": "Mo54 2.38, Mo49 2.42, Mo53 2.86, Mo50 2.87, Br66 2.57", "Br67": "Mo50 2.62, Mo51 2.79"}, "bader_charges_e": {"Mo50": 0.2, "Mo51": 0.14, "Mo62": 0.12, "Mo65": 0.28, "Br67": -0.57}, "work_function_eV": 4.38, "dipole_e_Å": 0.26, "other_bonds_since_the_reactants": "Mo56–Br66 parted"}, {"state": "the path's end", "is": "a minimum", "energy_eV": 0.04, "lengths_Å": {"Mo65–Br67": 2.53, "Mo50–Br67": 2.69, "Mo51–Br67": 3.74, "Mo62–Br67": 3.79}, "bonded_neighbours_Å": {"Mo50": "11 Mo at 2.61 to 3.19, Br67 2.69", "Mo51": "10 Mo at 2.61 to 3.14", "Mo62": "10 Mo at 2.66 to 3.17, Br68 2.68", "Mo65": "Mo49 2.45, Mo54 2.45, Mo50 2.94, Mo53 2.95, Br66 2.52, Br67 2.53", "Br67": "Mo65 2.53, Mo50 2.69"}, "bader_charges_e": {"Mo50": 0.22, "Mo51": 0.02, "Mo62": 0.11, "Mo65": 0.41, "Br67": -0.55}, "work_function_eV": 4.4, "dipole_e_Å": 0.25, "other_bonds_since_the_reactants": "Mo56–Br66 parted"}, {"state": "the surface after the step", "is": "a minimum", "bonded_neighbours_Å": {"Mo50": "10 Mo at 2.65 to 3.15", "Mo51": "10 Mo at 2.63 to 3.14", "Mo62": "10 Mo at 2.67 to 3.18, Br68 2.70"}, "bader_charges_e": {"Mo50": -0.06, "Mo51": -0.01, "Mo62": 0.08}, "work_function_eV": 4.4, "dipole_e_Å": 0.26}, {"state": "the leaving gas", "is": "a molecule of MoBr₂", "lengths_Å": {"Mo65–Br67": 2.41}, "bonded_neighbours_Å": {"Mo65": "Br67 2.41, Br66 2.41", "Br67": "Mo65 2.41"}, "bader_charges_e": {"Mo65": 1.01, "Br67": -0.51}, "moments_muB": {"molecule": 4.0, "Mo65": 3.8}, "homo_lumo_gap_eV": {"r²SCAN+rVV10": 1.13}}]}, "structures": {"about": "Positions in Å of the reacting groups and the atoms that hold them, with the vacuum along +z. The minima and saddles are r²SCAN+rVV10's. The slab is periodic in its plane, so two bonded atoms may be printed a cell apart.", "the path's start": "Mo49 3.61 5.14 12.59; Mo50 2.78 7.65 12.71; Mo51 1.88 10.21 12.60; Mo53 6.36 5.10 12.66; Mo54 5.43 7.67 12.62; Mo56 7.21 2.60 12.67; Mo62 0.03 7.75 12.68; Mo65 4.81 6.15 14.40; Br66 6.61 4.01 15.10; Br67 1.54 8.72 14.78", "the saddle": "Mo49 3.63 5.17 12.62; Mo50 2.67 7.70 12.62; Mo51 1.87 10.22 12.69; Mo53 6.35 5.09 12.72; Mo54 5.45 7.69 12.59; Mo56 7.19 2.61 12.61; Mo62 -0.01 7.71 12.59; Mo65 4.53 6.49 14.43; Br66 6.35 4.97 15.42; Br67 2.38 8.76 15.00", "the path's end": "Mo49 3.62 5.15 12.63; Mo50 2.67 7.74 12.68; Mo51 1.88 10.23 12.59; Mo53 6.38 5.07 12.67; Mo54 5.44 7.68 12.64; Mo56 7.19 2.60 12.60; Mo62 0.01 7.72 12.59; Mo65 4.52 6.41 14.53; Br66 6.39 4.92 15.35; Br67 2.59 7.81 15.36"}, "run_times": ["search for an adatom's site with the learned potential PET-MAD and D3(BJ), 2 runs (70 atoms): 329 to 430 s each on 16 vCPUs (AMD EPYC, Intel Xeon).", "r²SCAN+rVV10 relaxation, with the learned potential PET-MAD choosing the steps, 10 runs (67 to 70 atoms): 92 to 268 s each on 16 vCPUs (AMD EPYC, Intel Xeon).", "r²SCAN+rVV10 single point, with a search for lower electronic states, 13 runs (67 to 70 atoms): 448 to 1,394 s each on 16 vCPUs (AMD EPYC, Intel Xeon).", "r²SCAN+rVV10 relaxations of a molecule in the DFT code, from several shapes and spins (3 atoms): 1,480 s on 8 vCPUs (AMD EPYC).", "starts for a second search with the learned potential PET-MAD and D3(BJ), 2 runs (70 atoms): 156 to 239 s each on 8 vCPUs (AMD EPYC).", "searches for saddles and their ends with a learned potential, and not DFT, 7 runs (70 atoms): 13 to 55 s each on one shared H100.", "single points on a second search's paths with the learned potential PET-MAD and D3(BJ), 2 runs (70 atoms): 33 to 50 s each on 4 vCPUs (AMD EPYC).", "search for the step's paths with the learned potential PET-MAD and D3(BJ), 2 runs (70 atoms): 819 to 1,075 s each on 16 vCPUs (AMD EPYC).", "r²SCAN+rVV10 search for saddles and their ends in the DFT code, with the learned potential PET-MAD choosing the steps (70 atoms): 1,678 s on 16 vCPUs (Intel Xeon).", "relaxations with the learned potential PET-MAD and D3(BJ) (67 atoms): 146 s on 8 vCPUs (Intel Xeon).", "r²SCAN+rVV10 relaxation of a molecule in the DFT code, with the learned potential PET-MAD choosing the steps, 2 runs (3 atoms): 75 to 129 s each on 8 vCPUs (AMD EPYC, Intel Xeon).", "r²SCAN+rVV10 single point of a molecule in the DFT code, with a search for lower electronic states, 2 runs (3 atoms): 20 to 24 s each on 8 vCPUs (AMD EPYC).", "rev-vdW-DF2 single point of a molecule in the DFT code, with a search for lower electronic states (3 atoms): 21 s on 8 vCPUs (AMD EPYC).", "RPBE single point of a molecule in the DFT code, with a search for lower electronic states (3 atoms): 12 s on 8 vCPUs (AMD EPYC).", "rev-vdW-DF2 single point, with a search for lower electronic states, 2 runs (70 atoms): 235 to 418 s each on 16 vCPUs (AMD EPYC).", "RPBE single point, with a search for lower electronic states, 2 runs (70 atoms): 209 to 233 s each on 16 vCPUs (AMD EPYC).", "rev-vdW-DF2 single points on 3 structures in the DFT code, with a search for lower electronic states (70 atoms): 827 s on 16 vCPUs (AMD EPYC).", "RPBE single points on 3 structures in the DFT code, with a search for lower electronic states (70 atoms): 914 s on 16 vCPUs (Intel Xeon).", "r²SCAN+rVV10 force constants by finite differences in the DFT code, 4 runs (67 to 70 atoms): 756 to 1,319 s each on 16 vCPUs (AMD EPYC).", "r²SCAN+rVV10 force constants by finite differences in the DFT code (3 atoms): 101 s on 8 vCPUs (AMD EPYC).", "relaxations with a learned potential, and not DFT (70 atoms): 1 s on one shared H100.", "r²SCAN+rVV10 rough relaxation of a proposed saddle across its mode in the DFT code, with the learned potential PET-MAD choosing the steps, 2 runs (70 atoms): 137 to 209 s each on 16 vCPUs (AMD EPYC 9755)."]}